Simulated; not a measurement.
{"formula": "Ni4Al3Ge", "space_group": "R3", "property": "surface energy and work function", "of": {"face": "(1 1 -2 0)", "terminations": ["half a plane of Al, with Al at 0.40 Å and NiGe at 1.00 Å beneath it as cut", "half a plane of Al, with NiAl at 0.64 Å beneath it as cut"]}, "method": {"name": "r²SCAN on a slab", "program": "dft", "known_error": "In our r²SCAN tests, work functions were 0.2 eV too low on average and up to 0.7 (37 faces of 16 crystals), and five elements' mean surface energies within 21% of measurement; compounds' are untested."}, "notes": ["The slab has no spin, so any moment that Ni would take up at the face is left out.", "The surface stress is rough: in our test on one face of a metal, it went from 0.8 to 1.9 N/m with the mesh and the thickness.", "The cut leaves half of one plane on each side, and a face that ends in a whole plane can have very different values.", "The cut breaks 28.7 Ni–Al (2.41 to 2.52 Å), 13.5 Al–Ge (2.84 to 2.87 Å), 13.5 Ni–Ni (2.80 to 2.86 Å), 10.1 Al–Al (2.80 to 2.83 Å) and 6.8 Ni–Ge (2.40 to 2.52 Å) bonds per nm², for the two new faces together.", "The slab's two sides differ, so its energy and stress are their means, and any pair of numbers is in the order of the terminations.", "The slab is bare and stoichiometric. A learned potential (PET-OMat) chose its cut and starting positions, from which r²SCAN relaxed it, with its middle held. A reconstruction may have been missed, and no other thickness was tried."], "values": {"mean_surface_energy_J_per_m2": 2.0, "work_function_eV": [4.28, 4.54], "mean_tensile_surface_stress_averaged_over_directions_N_per_m": 2.6, "outer_atoms_move_out_from_slab_middle_A": [{"Al": -0.13}, {"Al": -0.07}]}, "structure": {"cell": {"a": 6.516, "c": 7.869}, "sites": [["Ni", "3a", 0, 0, 0], ["Ni", "9b", 0.0299, 0.2629, 0.4772], ["Al", "9b", 0.1086, 0.7078, 0.9073], ["Ge", "3a", 0, 0, 0.7018]], "relaxed_in": "r²SCAN", "starting_structure": "a calculated one, made by putting other elements into a structure from the Materials Project or the Crystallography Open Database and relaxing it with the learned potential PET-OMat", "slab": {"atoms": 64, "thickness_A": 13.0, "surface_cell": {"a": 4.59, "b": 12.91, "gamma": 90.8}}}, "ground_state": {"method": "r²SCAN", "program": "dft", "energy_above_hull_meV_per_atom": 29, "magnetic_order": "none"}, "notes_on_the_results": {"notes": ["Another cut of this face gives 1.92 J/m², as the mean of its two sides."]}, "run_times": {"this_property": ["The learned potential PET-OMat, first guess at the structure, which DFT may not use (8 atoms): 9 s on 4 vCPUs (AMD EPYC).", "The learned potential PET-OMat, screening and relaxations of candidate slabs, 3 runs (at most 112 atoms): from 55 s (1 face) to 2.3 min (13 faces) on 16 vCPUs (Intel Xeon), summing to 4.3 min.", "r²SCAN relaxation in a fixed cell, 4 runs (cell with vacuum): from 50 s (24 atoms, 64 k-points, 4 steps) to 3.4 min (64 atoms, 24 k-points, 6 steps) on 16 vCPUs (Intel Xeon), summing to 7.6 min.", "r²SCAN single point, 8 runs: from 20 s (8 atoms, 2,160 k-points) to 5.6 min (64 atoms, 60 k-points, cell with vacuum) on 16 vCPUs, summing to 16 min.", "Together these used 7.5 vCPU-hours.", "These runs were for 4 cuts of its faces together."]}}